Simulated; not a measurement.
{"formula": "K3ReF8", "space_group": "P6_3mc", "property": "electric field gradients and quadrupole couplings", "method": {"name": "r²SCAN", "program": "dft", "known_error": "In our tests on 74 crystals, none a known magnet or with a U, 83 quadrupole couplings lay typically 10% from the measured ones, but small ones can be far off, and in four salts with nearly degenerate d orbitals Fe's Mössbauer splittings were mostly 1.6 to 3 times too large."}, "notes": ["The gradients are for atoms at rest. Vzz is the tensor's principal value of largest size. A coupling is the size of eQVzz/h, for the isotope's tabulated quadrupole moment Q (Stone, IAEA, INDC(NDS)-0833, 2021). A site's number counts its element's sites in the structure's order. The gradients are calculated with harder PAW data than usual, which can change the gradients at elements other than Re by about a tenth.", "Spin–orbit coupling is left out, which can move the gradients at and beside Re. In our tests it moved some heavy elements' by next to nothing, and Bi's in Bi₂Se₃ by over half.", "The gradients are those of the magnetic state, whose order, uneven filling of the orbitals or slight distortion can give a site a gradient or an asymmetry that the structure's symmetry forbids. Where it makes a site's atoms differ, the largest is given. An NQR line leaves out the hyperfine field of that order, which would split it.", "The remaining notes are on the crystal's structure and ground state.", "With spin–orbit coupling a gap in r²SCAN is usually too narrow, so it needn't be nearer the real one than the gap without.", "The magnetic orders were compared without spin–orbit coupling, which is strong on Re, and can change which is lowest.", "r²SCAN can choose the wrong magnetic order, or give one to a crystal that really has none."], "caution": "The crystal's structure or ground state is in some doubt; see the notes after the results.", "values": {"sites": {"K": {"Vzz_1e21_V_per_m2": -1.09, "asymmetry": 0.16, "isotope": "39K", "quadrupole_coupling_size_MHz": 1.58, "highest_NQR_line_MHz": 0.796}, "Re": {"Vzz_1e21_V_per_m2": 18.7, "asymmetry": 0.0, "Vzz_axis": "along c (towards a neighbouring F)", "isotope": "187Re", "quadrupole_coupling_size_MHz": 877, "highest_NQR_line_MHz": 263}, "F1": {"Vzz_1e21_V_per_m2": -0.32, "asymmetry": 0.0}, "F2": {"Vzz_1e21_V_per_m2": 17.0, "asymmetry": 0.0}, "F3": {"Vzz_1e21_V_per_m2": 12.7, "asymmetry": 0.42}, "F4": {"Vzz_1e21_V_per_m2": 13.5, "asymmetry": 0.32}}}, "structure": {"cell": {"a": 7.921, "c": 6.797}, "sites": [["K", "6c", 0.1539, 0.8461, 0], ["Re", "2b", "1/3", "2/3", 0.4394], ["F", "2a", 0, 0, 0.2574], ["F", "2b", "1/3", "2/3", 0.1505], ["F", "6c", 0.2224, 0.7776, 0.6147], ["F", "6c", 0.4696, 0.5304, 0.3555]], "relaxed_in": "r²SCAN", "starting_structure": "a calculated one from the Alexandria database"}, "ground_state": {"method": "r²SCAN", "program": "dft", "energy_above_hull_meV_per_atom": 13, "magnetic_order": "antiferromagnetic", "kind_of_order_is_decided_in_this_method": false}, "notes_on_the_results": {"notes": ["By Löwdin's projections, Re's d orbitals hold 4.41 electrons, and dxy + dx²−y² − (dxz + dyz)/2 − dz² is +0.27, with z along the axis of Vzz. These counts move charge from anions to cations, so they compare only between sites with like neighbours, and to about 0.03 electron. A positive imbalance makes Vzz more positive, but uneven p orbitals, which aren't counted, often outweigh it.", "The remaining notes are on the crystal's structure and ground state.", "The magnetic order is undecided, since the lowest states are too close to rank with confidence.", "The gap depends on the order: in r²SCAN and on the same k-points, another state, with a net moment of 2.0 μB per formula unit, has a gap that is 0.13 eV narrower.", "Without a U, the gap in r²SCAN of a compound with moments on an open d shell can be several times too narrow."]}, "run_times": {"this_property": ["r²SCAN single point with electric field gradients (24 atoms, 150 k-points, spin-polarised, 800 eV cutoff): 1.8 min on 16 vCPUs (Intel Xeon).", "r²SCAN single point (24 atoms, 150 k-points, spin-polarised): 72 s on 16 vCPUs (Intel Xeon).", "Together these used 47 vCPU-minutes."]}}